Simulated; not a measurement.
{"formula": "CuBO2", "space_group": "I-42d", "property": "lattice thermal conductivity", "of": {"temperature_K": 300}, "method": {"name": "the phonons' Boltzmann equation with three-phonon, four-phonon and isotope scattering, and wave-like tunnelling between branches, on forces from r²SCAN", "program": "The DFT code, phono3py 4.13 and FourPhonon 1.3, with our own scripts for the force constants", "known_error": "In our test of r²SCAN near 300 K on 44 crystals that are bonded in three dimensions, it lay typically 13% above single crystals' measured values and 50% above polycrystals', and one in ten was off by a factor of 2."}, "notes": ["The crystal is taken as perfectly ordered, and any mixing of its elements on one kind of site, as in a solid solution, would usually lower the conductivity, and greatly if their masses differ widely.", "The conductivity is a mean over directions, for the perfect lattice as it is at 0 K, whether or not that survives to this temperature.", "The force constants were fitted to the forces in 140 randomly displaced supercells, with Born charges found by perturbation theory with r²SCAN.", "The strongest bonds set the cubic forces' share, which says little of a loosely held atom.", "The carriers' medians are weighted by the heat that each mode carries, and that of the free path needn't be the product of the other two. These medians follow whichever modes still carry the heat, so more scattering can raise them.", "Branches are counted from the lowest at each wavevector.", "The phonons' mesh has 1,134 wavevectors, and a listed mode's share of the heat is that of all its equivalent wavevectors together. The modes nearest Γ also stand for the longer waves that the mesh misses, so their shares, and those of the lowest frequencies, depend on the mesh. The four-phonon rates are sampled at random, so the lifetime and share of a mode that is scattered mostly that way can be far off.", "Tunnelling between branches is in the conductivity, and is left out of the shares of the heat and of the medians.", "The grains' walls are taken to scatter every phonon. The values by axis within one grain have the bulk crystal's tunnelling.", "Wavevectors q are in the reciprocal axes of the conventional cell.", "The remaining notes are on the crystal's structure and ground state.", "r²SCAN binds monovalent Cu in oxides too weakly against divalent Cu and the metal, by about 0.1 eV for each Cu atom in our test against measurement. So it makes Cu₂O unstable against CuO and Cu, though the real one is stable.", "r²SCAN puts Cu's and Ag's filled d levels too high, so such a compound's gap is typically 0.8 to 1.5 eV too narrow, and can close."], "structure": {"cell": {"a": 4.326, "c": 6.856}, "sites": [["Cu", "4a", 0, 0, 0], ["B", "4b", 0, 0, 0.5], ["O", "8d", 0.3694, 0.25, 0.125]], "relaxed_in": "r²SCAN", "starting_structure": "a guess, made by putting other elements into a known structure and scaling its cell"}, "values": {"conductivity_W_per_m_K": 5.2, "conductivity_by_axis_W_per_m_K": {"a": 5.0, "b": 5.0, "c": 5.6}, "isotopically_pure_conductivity_W_per_m_K": 5.2, "conductivity_in_100_nm_grains_W_per_m_K": 4.3, "conductivity_by_axis_within_one_100_nm_grain_W_per_m_K": {"a": 4.2, "b": 4.2, "c": 4.6}, "frequency_below_which_heat_is_carried_in_100_nm_grains_cm-1": {"50%": 258, "90%": 615}, "percent_of_heat_by_the_lowest_three_branches_in_100_nm_grains": 40, "lattice_thermal_diffusivity_mm2_per_s": 1.6, "isochoric_heat_capacity_MJ_per_m3_K": 3.26, "heat_carriers": {"median_free_path_nm": 4.2, "median_speed_km_per_s": 3.3, "median_lifetime_ps": 1.6, "percent_of_heat_capacity_that_carries_half_the_heat": 3.3}, "frequency_below_which_heat_is_carried_cm-1": {"50%": 107, "90%": 586}, "percent_of_heat_by_frequency_cm-1": {"0 to 100": 50, "100 to 200": 5, "200 to 300": 12, "300 to 400": 11, "400 to 500": 7, "500 to 600": 6, "600 to 700": 4, "700 to 800": 3, "over 800": 2}, "percent_of_heat_by_branch": {"1": 14, "2": 18, "3": 19, "4": 1, "5": 1, "6": 2, "7 to 24": 46}, "modes_that_carry_the_most_heat": [{"branch": 3, "at": "q = (1/9, 0, 0)", "equivalent_wavevectors": 4, "frequency_cm-1": 65, "speed_km_per_s": 6.9, "lifetime_ps": 13, "percent_of_heat": 6.2}, {"branch": 3, "at": "q = (0, 0, 1/7)", "equivalent_wavevectors": 2, "frequency_cm-1": 51, "speed_km_per_s": 6.8, "lifetime_ps": 30, "percent_of_heat": 4.9}, {"branch": 3, "at": "q = (1/9, 0, 1/7)", "equivalent_wavevectors": 8, "frequency_cm-1": 75, "speed_km_per_s": 5.3, "lifetime_ps": 7.8, "percent_of_heat": 3.4}, {"branch": 1, "at": "q = (1/9, 0, 1/7)", "equivalent_wavevectors": 8, "frequency_cm-1": 39, "speed_km_per_s": 3.2, "lifetime_ps": 17, "percent_of_heat": 2.8}, {"branch": 2, "at": "q = (1/9, 0, 0)", "equivalent_wavevectors": 4, "frequency_cm-1": 35, "speed_km_per_s": 4.2, "lifetime_ps": 14, "percent_of_heat": 2.3}, {"branch": 2, "at": "q = (1/9, 1/9, 1/7)", "equivalent_wavevectors": 8, "frequency_cm-1": 50, "speed_km_per_s": 3.3, "lifetime_ps": 13, "percent_of_heat": 2.1}, {"branch": 3, "at": "q = (1/9, 1/9, 0)", "equivalent_wavevectors": 4, "frequency_cm-1": 91, "speed_km_per_s": 6.4, "lifetime_ps": 6.2, "percent_of_heat": 2.0}, {"branch": 2, "at": "q = (1/9, 0, 1/7)", "equivalent_wavevectors": 8, "frequency_cm-1": 41, "speed_km_per_s": 3.5, "lifetime_ps": 10, "percent_of_heat": 1.9}], "heat_capacity_weighted_anharmonic_linewidth_percent_of_frequency": 3.5, "cubic_forces_at_classical_thermal_displacements_percent_of_harmonic": 14, "four_phonon_percent_of_heat_carrying_phonons_scattering": 29, "tunnelling_percent_of_conductivity": 11}, "ground_state": {"method": "r²SCAN", "program": "dft", "energy_above_hull_meV_per_atom": 232, "magnetic_order": "none"}, "notes_on_the_results": {"notes": ["The conductivity would be 58% higher without four-phonon scattering, and unchanged in the relaxation-time approximation.", "Our own correction for the longest sound waves, which phono3py's mesh samples poorly, gives 10% of the conductivity.", "Tunnelling isn't calculated again for the mean values without four-phonon scattering, with one isotope of each element and in grains, but is held at 0.55 W/(m K).", "By the fitted force constants, the lowest optical mode at Γ is 109 cm⁻¹, moving the atoms mostly perpendicular to c, with 91% of its kinetic energy on Cu; and the lowest mode of the waves that double the cell, at q = (1/2, 0, 1/2), is 88 cm⁻¹, moving the atoms mostly along c, with 97% of its kinetic energy on Cu.", "A separate calculation of its harmonic spectrum, by frozen waves, found no imaginary mode at its own wavevectors."]}, "run_times": {"this_property": ["Drawing of randomly displaced supercells: 1 s on 4 vCPUs (AMD EPYC).", "r²SCAN single point, 110 runs: from 10 s (24 atoms, 32 k-points) to 30 s (40 atoms, 16 k-points) on 4 vCPUs (AMD EPYC), summing to 32 min.", "r²SCAN single point, 34 runs: from 8 s (24 atoms, 75 k-points) to 18 s (40 atoms, 60 k-points) on 16 vCPUs (AMD EPYC), summing to 6.0 min.", "r²SCAN DFPT permittivity and Born charges with their ground state (8 atoms, 7×7×7 k-mesh, further k-points of its own for the field's response): 13 s on 16 vCPUs (AMD EPYC).", "phono3py and FourPhonon, phonon Boltzmann transport with three-phonon scattering and randomly sampled four-phonon processes, after a fit of force constants to given forces (8 atoms, 1,134 three-phonon q-points): 3.2 min on 16 vCPUs (AMD EPYC).", "Together these used 4.6 vCPU-hours."]}}